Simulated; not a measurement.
{"formula": "Ca3AlN3", "space_group": "P2_1/c", "property": "point defect", "of": {"defect": "Ca vacancy", "site": ["Ca", "4e", 0.3529, 0.7175, 0.8047]}, "method": {"name": "HSE06 supercell at one k-point, with the atoms held where r²SCAN left them after a search in PBEsol, and corrected for its size", "program": "VASP 6.6.1, with our DFT code for the band gap and the permittivities, and pydefect 0.10.1 for the correction", "known_error": "This sort of defect wasn't checked systematically, but donors' levels deeper than 0.1 eV were 0.3 eV from measured ones on average, and anion vacancies' 0.5 eV; it binds localised holes less deeply than our study in r²SCAN, by up to 2 eV in the widest gaps."}, "notes": ["At a charge of 0 or above, the vacancy's holes can bond the anions around it in many ways. So further starting structures brought those anions together, or moved one towards the empty site. The most promising new structures, if any, were also relaxed in r²SCAN, and count where it finds them clearly lower. A still lower one isn't ruled out.", "Only the nearest neighbours are listed, so longer bonds may be left out.", "The remaining notes are on the crystal's structure and ground state.", "The gap in r²SCAN is typically 20 to 30% too narrow, by our tests."], "caution": "Some of these results are doubtful; see the notes after them.", "values": {"host_band_gap_eV": 3.64, "stable_charges": null, "transition_levels": [{"charges": "+1/-1", "above_valence_band_eV": null, "below_conduction_band_eV": null}, {"charges": "-1/-2", "above_valence_band_eV": 0.78, "below_conduction_band_eV": 2.86}]}, "structure": {"cell": {"a": 6.854, "b": 6.099, "c": 9.761, "beta": 93.83}, "sites": [["Ca", "4e", 0.076, 0.1419, 0.1495], ["Ca", "4e", 0.3529, 0.7175, 0.8047], ["Ca", "4e", 0.3729, 0.2069, 0.9238], ["Al", "4e", 0.1601, 0.5904, 0.0601], ["N", "4e", 0.1033, 0.0389, 0.3823], ["N", "4e", 0.2585, 0.6242, 0.5288], ["N", "4e", 0.3397, 0.0685, 0.6762]], "relaxed_in": "r²SCAN", "starting_structure": "a calculated one from the Materials Project"}, "ground_state": {"method": "r²SCAN", "program": "our DFT code", "energy_above_hull_meV_per_atom": 0, "magnetic_order": "none"}, "notes_on_the_results": {"notes": ["Charges from +4 to −2 were calculated, in a supercell of 112 atoms whose images lie 12.2 Å apart. There, at one mean-value k-point, away from Γ, VASP relaxed 42 defect structures with PBEsol, and then, with r²SCAN, the best at each charge that the defect held. A relaxation stops, often at its first step in the second functional, once it is predicted to gain under 4 meV more in the first or 8 meV in the second, and that gain is counted. One that runs out of steps may have up to 50 meV left. The size correction (after Kumagai and Oba) uses a static permittivity of 15 to 22 by axis. Of three sites it is on the one that is lowest at a charge of −2, by 0.42 and 0.95 eV in PBEsol. Its other charges were started only there, and on another site its levels may differ.", "VASP then ran HSE06 on four of the defect's structures and on the perfect cell, with the atoms held. Those are the states that were stable in r²SCAN or might become so, and the hybrid hasn't tested any other charge. The valence-band top is the perfect cell's highest level, moved by r²SCAN's step from its k-point to the true top, and the gap of 3.6 eV is HSE06's by our DFT code.", "As the Fermi level rises through the gap, the defect's charge seems to go from +1 to −1, then −2. (+1/−1) isn't settled: at a charge of 0, a further hole may well be held like the one before it, but this method can't show by how much. Whatever that state's energy, the charges +1 and −1 cross 0.51 eV above the valence-band top and 3.13 eV below the conduction-band bottom, so the acceptor level is at least that deep. The charge of +1 may not be stable at all, since the state at a charge of 0 may lie lower. (−1/−2) lies 0.78 eV above the valence-band top and 2.86 eV below the conduction-band bottom.", "Counting from the valence-band top, the study from r²SCAN's energies, in the same gap, has (+1/−1) unsettled at 0.47 eV; (−1/−2) at 0.83 eV. That study's energy at a charge of −1 isn't plain r²SCAN's, whose self-interaction tends to spread a carrier. The trapped hole's energy is taken from its orbital, as calculated in the same structure without that carrier. Not all of that study's levels are settled.", "At a charge of −2, its 5 nearest N (at first 2.29 to 2.79 Å away) move about 0.15 Å outwards. At a charge of −1, with one unpaired electron and 66% of the atoms' spin on one N, its 5 nearest N (at first 2.29 to 2.79 Å away) move about 0.15 Å outwards. At a charge of +1, with one unpaired electron and 71% of the atoms' spin on two N, one N atom nearby moves 2.8 Å, into the empty site, and then has 1 N at 1.29 Å.", "With self-interaction taken out, the study in r²SCAN traps a hole 0.83 eV from the valence-band top, at a charge of −1. Methods can differ by half an eV or more on such a carrier, even on one structure.", "These further numbers aren't settled. By HSE06's own states, at +1, 0, −1 and −2, (0/−1) lies 0.35 eV inside the valence band.", "The study in r²SCAN has these doubts, which the hybrid hasn't tested. With the Fermi level at the valence-band top, Al on Ca's site and a distant vacancy of Al together cost 2.5 eV less, so there this vacancy may turn into such a pair.", "HSE06 often makes so wide a gap too narrow, by a few tenths of an eV or, in the widest, by over 2 eV, so levels may lie further from one edge or both than is given, and one just inside the true gap may be missed."]}, "run_times": {"this_property": ["Our DFT code, r²SCAN single point (28 atoms, 24 k-points): 16 s on 4 vCPUs (AMD EPYC).", "Our DFT code, HSE06 single point with band energies (28 atoms, 18 k-points, bands at 6 k-points): 2.1 min on 16 vCPUs (AMD EPYC).", "Our DFT code, r²SCAN single point with band energies (28 atoms, 48 k-points, bands at 4 k-points): 11 s on 16 vCPUs (AMD EPYC).", "Our DFT code, r²SCAN DFPT Γ-point phonons, permittivity and Born charges with their ground state (28 atoms, 24 k-points, further k-points of its own for the field's response): 81 s on 16 vCPUs (AMD EPYC).", "pydefect, finite-size charge corrections, 55 runs: 1 to 5 s each on 4 vCPUs, summing to 2.3 min.", "Its runs, timed or not, include those on the perfect crystal, and the semilocal search for the defect's structures."]}}